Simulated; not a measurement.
{"formula": "Nb2NiS5", "space_group": "Cmcm", "property": "electric field gradients and quadrupole couplings", "method": {"name": "r²SCAN+rVV10", "program": "our DFT code", "known_error": "In our tests on 74 crystals, 83 quadrupole couplings of various elements lay typically 10% from the measured ones, and within 25% four times in five, though small ones can be far off."}, "notes": ["The gradients are for atoms at rest. Vzz is the tensor's principal value of largest size. A coupling is the size of eQVzz/h, for the isotope's tabulated quadrupole moment Q (Stone, IAEA, INDC(NDS)-0833, 2021). A site's number counts its element's sites in the structure's order.", "The gradient at Ni is less sure than the known error says. In our repeats of gradients over 0.3 × 10²¹ V/m² that passed our other checks, our DFT code's and VASP's sizes differed by over a quarter at 17 of 48 sites of Ni and 12 of 44 of Ir, against 4% of all others."], "caution": "Some of these results are doubtful; see the notes after them.", "structure": {"cell": {"a": 3.414, "b": 12.135, "c": 15.207}, "sites": [["Ni", "4c", 0, 0.2039, 0.25], ["Nb", "8f", 0, 0.274, 0.609], ["S", "4c", 0, 0.8231, 0.25], ["S", "8f", 0, 0.0883, 0.139], ["S", "8f", 0, 0.3547, 0.0474]], "relaxed_in": "r²SCAN+rVV10", "starting_structure": "a calculated one, made by putting other elements into a structure from the Materials Project or the Crystallography Open Database and relaxing it with the learned potential PET-OMat"}, "values": {"sites": {"Ni": {"Vzz_1e21_V_per_m2": 3.23, "asymmetry": 0.69, "isotope": "61Ni", "quadrupole_coupling_size_MHz": 12.7, "highest_NQR_line_MHz": 6.81}, "Nb": {"Vzz_1e21_V_per_m2": 2.73, "asymmetry": 0.94, "Vzz_axis": "along c", "isotope": "93Nb", "quadrupole_coupling_size_MHz": 21.2, "highest_NQR_line_MHz": 3.26}, "S1": {"Vzz_1e21_V_per_m2": 5.27, "asymmetry": 0.42, "isotope": "33S", "quadrupole_coupling_size_MHz": 8.85, "highest_NQR_line_MHz": 4.55}, "S2": {"Vzz_1e21_V_per_m2": 6.64, "asymmetry": 0.33, "isotope": "33S", "quadrupole_coupling_size_MHz": 11.1, "highest_NQR_line_MHz": 5.67}, "S3": {"Vzz_1e21_V_per_m2": -1.55, "asymmetry": 0.57, "isotope": "33S", "quadrupole_coupling_size_MHz": 2.6, "highest_NQR_line_MHz": 1.37}}}, "ground_state": {"method": "r²SCAN+rVV10", "program": "our DFT code", "energy_above_hull_meV_per_atom": 43, "magnetic_order": "none"}, "notes_on_the_results": {"notes": ["By Löwdin's projections, Nb's d orbitals hold 3.94 electrons, and dxy + dx²−y² − (dxz + dyz)/2 − dz² is 0.00, with z along the axis of Vzz. These counts move charge from anions to cations, so they compare only between sites with like neighbours, and to about 0.03 electron. A positive imbalance makes Vzz more positive, but uneven p orbitals, which aren't counted, often outweigh it.", "At Ni, S1, S2 and S3, a coarser mesh of k-points may change the gradient by up to a quarter, or by 0.04 × 10²¹ V/m² where it is small.", "Where the asymmetry is near 1, Vzz's sign and axis say little.", "The remaining notes are on the crystal's structure and ground state.", "The ground state's bands, in r²SCAN+rVV10, touch or overlap only slightly, and that functional can close a real gap."]}, "run_times": {"this_property": ["Our DFT code, r²SCAN+rVV10 single point with electric field gradients, 2 runs (16 atoms): 28 s (720 k-points) and 28 s (300 k-points) on 16 vCPUs (AMD EPYC).", "Our DFT code, r²SCAN+rVV10 single point (16 atoms, 300 k-points): 31 s on 16 vCPUs (AMD EPYC).", "Together these used 23 vCPU-minutes."]}}